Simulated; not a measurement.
{"formula": "Li3Sb", "space_group": "P6_3/mmc", "property": "elastic stiffness", "method": {"name": "r²SCAN, from the stresses under strains of about 1% with the atoms relaxed, at 0 K", "program": "dft", "known_error": "In our tests of r²SCAN on semiconductors and insulators without moments, the bulk modulus was typically 6% from the measured one (167 crystals), and the shear modulus 4%, mostly too high (57)."}, "notes": ["The constants are the independent ones, in Voigt's notation, with x along a and y in the plane of a and b.", "The first three moduli are a polycrystal's, as Hill's means of Reuss's and Voigt's bounds, and they give the sound speeds and the Debye temperature. The hydrostatic bulk modulus is a single crystal's, in the limit of zero pressure. The minimum conductivity is Cahill's estimate of what vibrations alone would carry in the same solid fully disordered, at high temperature, and isn't the crystal's.", "An elastically stable crystal can still have unstable vibrations.", "The values leave out spin–orbit coupling.", "The remaining notes are on the crystal's structure and ground state.", "With spin–orbit coupling a gap in r²SCAN is usually too narrow, so it needn't be nearer the real one than the gap without."], "caution": "The crystal's structure or ground state is in some doubt; see the notes after the results.", "values": {"bulk_modulus_GPa": 29.6, "shear_modulus_GPa": 25.8, "young_modulus_GPa": 59.9, "poisson_ratio": 0.16, "elastically_stable": true, "elastic_constants_GPa": {"C11": 77.2, "C12": 15.1, "C13": 1.5, "C33": 76.5, "C44": 17.2}, "density_g_per_cm3": 3.0, "hydrostatic_bulk_modulus_GPa": 29.4, "bulk_modulus_bounds_GPa": [29.4, 29.7], "shear_modulus_bounds_GPa": [24.3, 27.3], "universal_anisotropy_index": 0.62, "bulk_over_shear_modulus": 1.15, "young_moduli_along_x_y_z_GPa": [74.2, 74.2, 76.5], "linear_compressibilities_along_x_y_z_per_TPa": [10.6, 10.6, 12.7], "longitudinal_sound_speed_km_per_s": 4.62, "transverse_sound_speed_km_per_s": 2.93, "mean_sound_speed_km_per_s": 3.22, "debye_temperature_K": 355, "minimum_lattice_thermal_conductivity_W_per_m_K": 0.8}, "measured": ["Measured: density 2.98 g/cm³ (α, X-ray density).", "Measured: density 2.98 g/cm³ (α, Na3As type, X-ray density)."], "structure": {"cell": {"a": 4.679, "c": 8.329}, "sites": [["Li", "2b", 0, 0, 0.25], ["Li", "4f", "1/3", "2/3", 0.5877], ["Sb", "2c", "1/3", "2/3", 0.25]], "relaxed_in": "r²SCAN", "starting_structure": "a measured one from the Crystallography Open Database"}, "ground_state": {"method": "r²SCAN", "program": "dft", "energy_above_hull_meV_per_atom": 0, "magnetic_order": "none"}, "notes_on_the_results": {"notes": ["The remaining notes are on the crystal's structure and ground state.", "Without spin–orbit coupling, a narrow gap in r²SCAN of a compound of Sb, Te, Hg or Tl can be too wide as well as too narrow."]}, "run_times": {"this_property": ["r²SCAN relaxation in a fixed cell for the elastic constants, 2 runs (8 atoms, 405 k-points, 2 steps): 13 s each on 4 vCPUs (AMD EPYC).", "r²SCAN relaxation in a fixed cell for the elastic constants, 2 runs (8 atoms, 405 k-points, 3 steps): 11 s each on 16 vCPUs (AMD EPYC).", "Together these used 7.6 vCPU-minutes."]}}